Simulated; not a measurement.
{"formula": "Cu2AgAu9", "space_group": "P4/mmm", "property": "orbital make-up of the electronic states", "method": {"name": "r²SCAN, with Löwdin's projections of the states", "program": "our DFT code", "known_error": "In our tests on 61 crystals, our DFT code and VASP agreed within 0.05 eV on a centre and 1 point on a share nine times in ten, but another choice of orbitals often changes a share by 10 to 60% of itself, and typically moves a centre by 0.1 eV, or by 0.3 for an early metal's d and 0.7 for a metal's p."}, "notes": ["Our DFT code projects the states on free atoms' orbitals, made orthogonal by Löwdin's method, and our own script averages over energy, so counts and shares are approximate.", "A shell's centre is the mean energy of the middle 80% of its filled states, over all its element's atoms, and its marks are the means around their 10% and 90% points. Its count includes its share of the bonds, so a formally empty shell has one too.", "Energies are from the Fermi level, and states are counted down to −12 eV. A shell may have gaps between its marks, so its centre is a mean and needn't be a level. Weight in a distant band can pull a mark far out, and the centre too.", "Densities of states are of both spins, and are converged to about 5%, except beside narrow peaks and in dips. Those at the Fermi level are averaged over about 0.1 eV, so beside a steep edge they take in its tail.", "These states are calculated without spin–orbit coupling, which would split Au 5d."], "caution": "Some of these results are doubtful; see the notes after them.", "values": {"filled_shells": {"Cu 3d": {"electrons_per_atom": 9.8, "centre_eV": -2.28, "lower_mark_eV": -4.0, "upper_mark_eV": -1.7}, "Ag 4d": {"electrons_per_atom": 9.9, "centre_eV": -4.59, "lower_mark_eV": -6.4, "upper_mark_eV": -2.9}, "Au 5d": {"electrons_per_atom": 9.8, "centre_eV": -4.53, "lower_mark_eV": -6.5, "upper_mark_eV": -2.4}}, "states_at_the_fermi_level_per_eV_per_atom": 0.28, "mean_states_per_eV_per_atom_in_ranges_from_the_fermi_level": {"−1.5 to 0 eV": 0.28, "−0.3 to 0 eV": 0.25, "0 to 0.3 eV": 0.27, "0 to 1.5 eV": 0.27}, "shares_at_the_fermi_level_percent": {"Au 5d": 26, "Cu 3d": 4, "Ag 4d": 1, "the rest": 68}, "states_at_the_fermi_level_per_eV_per_atom_of_its_element": {"Cu 3d": 0.072, "Ag 4d": 0.033, "Au 5d": 0.097}}, "structure": {"cell": {"a": 4.046, "c": 12.135}, "sites": [["Cu", "2g", 0, 0, 0.3365], ["Ag", "1a", 0, 0, 0], ["Au", "1c", 0.5, 0.5, 0], ["Au", "2e", 0, 0.5, 0.5], ["Au", "2h", 0.5, 0.5, 0.3372], ["Au", "4i", 0, 0.5, 0.1744]], "relaxed_in": "r²SCAN", "starting_structure": "a calculated one from the Alexandria database"}, "ground_state": {"method": "r²SCAN", "program": "our DFT code", "energy_above_hull_meV_per_atom": 14, "magnetic_order": "none"}, "notes_on_the_results": {"notes": ["Within 1.5 eV of the Fermi level the density of states, per eV and atom and averaged over about 0.1 eV, is highest (0.33) at −1.30 eV. Within 1.5 eV of the Fermi level it is lowest (0.21) at −0.35 eV.", "The rest of the states lies in shells that aren't named, such as most elements' outer s, or in no orbital, as between the atoms. At the Fermi level it is so large that the named shells are a poor description. Most metals' empty p shells aren't projected on, so their neighbours' counts and shares take in part of that weight."]}, "run_times": {"this_property": ["Our DFT code, r²SCAN single point with density of states (12 atoms, 243 k-points, 1,536-point k-mesh for the density of states): 31 s on 16 vCPUs (Intel Xeon)."]}}